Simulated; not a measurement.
{"formula": "LaZnAl11O19", "space_group": "P6_3mc", "property": "large polarons", "method": {"name": "r²SCAN, by Fröhlich's model and Feynman's solution of it, from the band masses, the Born charges and the vibrations at Γ", "program": "dft", "known_error": "In our tests on six simple semiconductors and halides, the electrons' coupling lay within 20% of the value that follows from measurements in five (listed by Devreese, arXiv:cond-mat/0004497) and was half of it in CuCl (whose measured phonon we took from memory), and holes, edges of d or f bands and compounds of Pb, Bi or Po weren't tested."}, "notes": ["Masses are in electron masses, at the polar phonons' energy from each band edge, and α is the Fröhlich coupling. The model leaves out short-range forces, which can trap a carrier whatever its α.", "The remaining notes are on the crystal's structure and ground state.", "The gap in r²SCAN is typically 20 to 30% too narrow, by our tests."], "structure": {"cell": {"a": 5.585, "c": 22.091}, "sites": [["La", "2b", "1/3", "2/3", 0.0003], ["Zn", "2b", "1/3", "2/3", 0.2751], ["Al", "2a", 0, 0, 0.2509], ["Al", "2a", 0, 0, 0.4853], ["Al", "2b", "1/3", "2/3", 0.4367], ["Al", "2b", "1/3", "2/3", 0.558], ["Al", "2b", "1/3", "2/3", 0.7233], ["Al", "6c", 0.1673, 0.8327, 0.8558], ["Al", "6c", 0.1682, 0.8318, 0.1406], ["O", "2a", 0, 0, 0.103], ["O", "2a", 0, 0, 0.4019], ["O", "2b", "1/3", "2/3", 0.1863], ["O", "2b", "1/3", "2/3", 0.805], ["O", "6c", 0.1474, 0.8526, 0.305], ["O", "6c", 0.1566, 0.8434, 0.6976], ["O", "6c", 0.1805, 0.8195, 0.4976], ["O", "6c", 0.4935, 0.5065, 0.8998], ["O", "6c", 0.4962, 0.5038, 0.0966]], "relaxed_in": "r²SCAN", "starting_structure": "a guess, made by putting other elements into another crystal's structure, and relaxing or resizing it with learned potentials"}, "values": {"electron_frohlich_coupling": null, "electron_polaron_binding_meV": null, "electron_polaron_mass_m_e": null, "hole_frohlich_coupling": null, "hole_polaron_binding_meV": null, "hole_polaron_mass_m_e": null, "mean_longitudinal_polar_phonon_meV": 76}, "ground_state": {"method": "r²SCAN", "program": "dft", "energy_above_hull_meV_per_atom": 0, "magnetic_order": "none"}, "notes_on_the_results": {"notes": ["ε∞ is 3.31 and ε₀ is 12.5, and 1/ε∞ − 1/ε₀, as a mean over directions, is 0.222. The longitudinal polar modes that screen most lie between 24 and 109 meV. One mean stands for them only roughly.", "Electrons, at M: their bands are flat in some direction, so they have no mass, and the model doesn't apply.", "Holes, at Γ: the conductivity mass is 1.2, and α uses ⟨√m⟩² = 7.2, over 4 bands. Summed over the polar modes, α is 8.27, and with a mean phonon of 78 meV the length √(ħ/2mω) is 2.6 Å. The polaron is bound by 789 meV, and its mass is 2.4. With the band's anisotropy, the coupling is taken to add to the polaron's mass as α = 3.17 would in a round band. The bands' mixing, which is left out, would make the polaron heavier. By direction and band, the masses run from about 1.0 to 390 or more, so one mass stands for them only roughly. The polaron's binding and mass are unsure, since so strongly coupled a carrier may well trap itself and hop, which a large polaron's model doesn't describe. None of these numbers for the holes counts as a value, since in some directions their band turns back short of the energy at which its mass is fitted, which can make the conductivity mass several times too light."]}, "run_times": {"this_property": ["r²SCAN DFPT Γ-point phonons, permittivity and Born charges with their ground state (64 atoms, 16 k-points, further k-points of its own for the field's response): 4.2 min on 16 vCPUs (Intel Xeon).", "r²SCAN single point with band energies, 4 runs (64 atoms, 16 k-points): from 34 s (bands at 23 k-points) to 70 s (bands at 42 k-points) on 16 vCPUs (Intel Xeon), summing to 3.5 min.", "Together these used 2.0 vCPU-hours."]}}